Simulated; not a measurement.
{"formula": "Sr2BiSbO6", "space_group": "C2/m", "property": "effective masses", "method": {"name": "r²SCAN without spin–orbit coupling or phonons, as the bare bands' conductivity masses, averaged over each edge's carriers at 300 K", "program": "The DFT code and BoltzTraP2 26.3.1", "known_error": "Without spin–orbit coupling, masses in compounds of Tl, Pb, Bi, Po or At can be far off, and in our tests on two lead chalcogenides were about four times the measured ones or more."}, "notes": ["A carrier's mass is the harmonic mean over directions.", "The distance to the next band is the least at one k-point, among the states within 0.1 eV of the edge.", "Spin–orbit coupling on its heavy atoms can change the masses markedly.", "Coordinates of k are in the reciprocal axes of the conventional cell.", "The remaining notes are on the crystal's structure and ground state.", "With spin–orbit coupling a gap in r²SCAN is usually too narrow, so it needn't be nearer the real one than the gap without."], "structure": {"cell": {"a": 10.149, "b": 5.91, "c": 5.977, "beta": 124.51}, "sites": [["Sr", "4i", 0.246, 0, 0.7297], ["Bi", "2a", 0, 0, 0], ["Sb", "2d", 0, 0.5, 0.5], ["O", "4i", 0.2732, 0, 0.173], ["O", "8j", 0.0576, 0.2641, 0.3309]], "relaxed_in": "r²SCAN", "starting_structure": "a calculated one from the Alexandria database"}, "values": {"electron_mass_mₑ": 0.45, "electron_masses_by_direction_mₑ": {"at 6° from the normal to the ab plane": 0.42, "along b": 0.44, "at 6° from a": 0.48}, "electron_density_of_states_mass_mₑ": 0.45, "effective_density_of_conduction_states_at_300_K_per_cm3": 7.7e+18, "conduction_bottom_at": "zone-boundary point k = (0, 0, 0.5)", "distance_to_the_next_conduction_band_eV": 1.99, "hole_mass_mₑ": 1.1, "hole_masses_by_direction_mₑ": {"along b": 0.73, "at 3° from c": 0.83, "at 3° from the normal to the bc plane": 5.8}, "hole_density_of_states_mass_mₑ": 2.7, "effective_density_of_valence_states_at_300_K_per_cm3": 1.1e+20, "valence_top_at": "zone-boundary point k = (0.5, 0.5, −0.5)", "distance_to_the_next_valence_band_eV": 1.28}, "ground_state": {"method": "r²SCAN", "program": "dft", "energy_above_hull_meV_per_atom": 18, "magnetic_order": "none"}, "notes_on_the_results": {"notes": ["The remaining notes are on the crystal's structure and ground state.", "Another structure of this formula, one from Alexandria in space group P2_1/c, lies 13 meV per atom below the crystal.", "Without spin–orbit coupling, a wide gap in r²SCAN of an oxide of Bi is typically within about 10% of the measured edge of absorption."]}, "run_times": {"this_property": ["r²SCAN single point with band energies (10 atoms, 4×4×4 k-mesh, bands at 100 k-points): 14 s on 4 vCPUs (AMD EPYC).", "r²SCAN single point with band energies, 4 runs (10 atoms, 4×4×4 k-mesh): from 6 s (bands at 263 k-points) to 14 s (bands at 320 k-points) on 16 vCPUs (AMD EPYC), summing to 38 s.", "BoltzTraP2, band interpolation and Boltzmann transport (10 atoms, 2 bands, 603 irreducible k-points): 7 s on 4 vCPUs (AMD EPYC).", "Together these used 12 vCPU-minutes."]}}